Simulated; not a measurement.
{"formula": "Na2TcH9", "space_group": "P-62m", "property": "electric field gradients and quadrupole couplings", "method": {"name": "r²SCAN", "program": "dft", "known_error": "In our tests on 74 crystals, 83 quadrupole couplings of various elements lay typically 10% from the measured ones, and within 25% four times in five, though small ones can be far off."}, "notes": ["The gradients are for atoms at rest. Vzz is the tensor's principal value of largest size. A coupling is the size of eQVzz/h, for the isotope's tabulated quadrupole moment Q (Stone, IAEA, INDC(NDS)-0833, 2021). A site's number counts its element's sites in the structure's order.", "Our tests had no ²H.", "The remaining notes are on the crystal's structure and ground state.", "The gap in r²SCAN is typically 20 to 30% too narrow, by our tests."], "structure": {"cell": {"a": 8.637, "c": 5.068}, "sites": [["Na", "3f", 0.3992, 0, 0], ["Na", "3g", 0.7341, 0, 0.5], ["Tc", "1a", 0, 0, 0], ["Tc", "2d", "1/3", "2/3", 0.5], ["H", "3f", 0.8092, 0, 0], ["H", "6i", 0.1386, 0, 0.2319], ["H", "6k", 0.1394, 0.4805, 0.5], ["H", "12l", 0.2007, 0.673, 0.2626]], "relaxed_in": "r²SCAN", "starting_structure": "a guess, made by putting other elements into another crystal's structure, and relaxing or resizing it with learned potentials"}, "values": {"sites": {"Na1": {"Vzz_1e21_V_per_m2": 0.124, "asymmetry": 0.64, "Vzz_axis": "at right angles to c", "isotope": "23Na", "quadrupole_coupling_size_MHz": 0.312, "highest_NQR_line_MHz": 0.166}, "Na2": {"Vzz_1e21_V_per_m2": 0.47, "asymmetry": 0.21, "Vzz_axis": "along c", "isotope": "23Na", "quadrupole_coupling_size_MHz": 1.18, "highest_NQR_line_MHz": 0.594}, "Tc1": {"Vzz_1e21_V_per_m2": -0.082, "asymmetry": 0.0, "isotope": "99Tc", "quadrupole_coupling_size_MHz": 0.255, "highest_NQR_line_MHz": 0.042}, "Tc2": {"Vzz_1e21_V_per_m2": 1.36, "asymmetry": 0.0, "isotope": "99Tc", "quadrupole_coupling_size_MHz": 4.24, "highest_NQR_line_MHz": 0.707}, "H1": {"Vzz_1e21_V_per_m2": 1.2, "asymmetry": 0.1, "isotope": "2H", "quadrupole_coupling_size_MHz": 0.083, "highest_NQR_line_MHz": 0.064}, "H2": {"Vzz_1e21_V_per_m2": 1.11, "asymmetry": 0.03, "isotope": "2H", "quadrupole_coupling_size_MHz": 0.077, "highest_NQR_line_MHz": 0.058}, "H3": {"Vzz_1e21_V_per_m2": 1.22, "asymmetry": 0.03, "isotope": "2H", "quadrupole_coupling_size_MHz": 0.084, "highest_NQR_line_MHz": 0.064}, "H4": {"Vzz_1e21_V_per_m2": 1.11, "asymmetry": 0.05, "isotope": "2H", "quadrupole_coupling_size_MHz": 0.077, "highest_NQR_line_MHz": 0.059}}}, "ground_state": {"method": "r²SCAN", "program": "dft", "energy_above_hull_meV_per_atom": 0, "magnetic_order": "none"}, "run_times": {"this_property": ["r²SCAN single point with electric field gradients (36 atoms, 200 k-points): 8 s on 16 vCPUs (Intel Xeon)."]}}